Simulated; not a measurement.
{"material": "Cu₂Sb on SiGe(110)", "family": "metallic compounds on silicon and germanium", "design": {"semiconductor": "SiGe", "face": "(110)", "contact": "Cu2Sb"}, "name": "Cu₂Sb on SiGe(110)", "semiconductor": "SiGe", "semiconductor_face": "(110)", "contact": "Cu2Sb", "contact_structure": "relaxed from COD 9008317", "contact_space_group": "P4/nmm", "spin": "none, so any magnetic order is left out", "terminating_element": null, "segregated_element": null, "method": "Periodic cells of alternating semiconductor and contact, each with two interfaces and its own orientation of the contact, which takes the strain. The learned potential PET-MAD chose each cell's endings and arrangement. Our DFT code then relaxed all but the semiconductor's middle in r²SCAN (PAW, 480 eV). A barrier joins r²SCAN's Fermi level to the bulk's HSE06 band edges through the electrostatic potential in that middle, with spin–orbit coupling in the valence edge. It and the interface energy are means of the cell's two interfaces. The interface energy is against the bulk semiconductor and the strained contact, whose strain energy is the learned potential's, at the chemical potentials given, which are in the middle of any range that is left free, and against the pure element for any added atoms. That with no reservoir has each cell at the potentials that favour it least, of those that the two crystals allow. A relaxation has settled once its forces are under 0.12 eV/Å and the next step promises under 0.03 eV, or once they are under 0.35 eV/Å and two steps have gained under 0.03 eV.", "check_against_measurements": {"summary": "This method failed its comparison with measurements on such contacts. Against published barriers of 12 compound contacts on Si and Ge, half of them sputtered nitrides and most with one reading, it was 0.30 eV off (root mean square). The difference between two contacts was 0.36 eV off, which is worse than the 0.26 eV of predicting none, and had the right sign in only 7 of 18 pairs that differ by 0.2 eV or more. Three of the nitrides, including the worst miss, had an amorphous layer at the interface, which the calculation lacks, but it fails without them too. SiGe and interface energies are unchecked. So these values are this method's, and aren't known to be a real contact's.", "properties": {}}, "notes": ["every interface is clean and at 0 K; the search lets the outer 3 to 4 Å of each crystal mix, which for a reactive metal can take up most or all of the contact, as that may be only 11 Å thick", "the search is short and can miss the lowest arrangement, and the barriers have no image lowering or band bending", "the k-mesh is shifted to leave out the zone's centre, so states at a band's very edge aren't sampled; a negative barrier means that the Fermi level lies in the band, and its size is rough", "VASP supplied the band edges' small steps from the k-mesh to the true extrema, and the spin–orbit shift", "SiGe is an ordered crystal, which stands for the alloy with equal parts"], "electron_barrier_eV": 0.79, "hole_barrier_eV": 0.25, "hse06_band_gap_eV": 1.03, "interface_energy_J_per_m2": 0.72, "interface_energy_with_no_reservoir_J_per_m2": 0.72, "values_are": "means over the cells", "cells_without_a_result": 0, "barrier_standard_error_eV": 0.1, "barrier_standard_error_is": "from the 0.14 eV by which such a contact's cells usually scatter", "chemical_potentials_against_the_elements_eV": {"Si": 0.01, "Ge": 0.01, "Cu": 0.03, "Sb": 0.03}, "cells": [{"contact_face": "(001)", "contact_strains_percent": [3.9, -2.1], "area_angstrom2": 65.2, "formula": "Cu33Ge38Sb23Si38", "electron_barrier_eV": 0.73, "hole_barrier_eV": 0.3, "interface_energy_J_per_m2": 0.65, "rough_electron_barriers_at_the_semiconductors_upper_and_lower_faces_from_the_field_in_its_middle_eV": [0.81, 0.65], "k_mesh": [6, 2, 1], "largest_force_eV_per_angstrom": 0.091, "relaxation_settled": true, "thickest_mixed_layer_angstrom": 0.0, "contact_atoms": 56, "contact_atoms_over_3.6_angstrom_from_the_semiconductors": 47, "structure_from_the_learned_potential": {"lattice_angstrom": [[0.0, 5.545, 0.0], [-11.762, 0.0, 0.0], [4.451, -1.963, 41.468]], "species": ["Cu", "Cu", "Cu", "Sb", "Cu", "Sb", "Sb", "Sb", "Cu", "Sb", "Sb", "Sb", "Sb", "Si", "Si", "Ge", "Ge", "Si", "Ge", "Si", "Si", "Ge", "Ge", "Si", "Si", "Ge", "Si", "Ge", "Si", "Ge", "Si", "Si", "Si", "Ge", "Ge", "Ge", "Si", "Si", "Si", "Ge", "Ge", "Ge", "Si", "Si", "Si", "Ge", "Ge", "Ge", "Si", "Si", "Si", "Ge", "Ge", "Ge", "Si", "Si", "Si", "Ge", "Ge", "Ge", "Si", "Si", "Si", "Ge", "Ge", "Ge", "Si", "Si", "Si", "Ge", "Ge", "Ge", "Ge", "Ge", "Ge", "Si", "Si", "Si", "Ge", "Ge", "Si", "Si", "Si", "Ge", "Si", "Si", "Ge", "Ge", "Ge", "Sb", "Sb", "Sb", "Cu", "Sb", "Sb", "Sb", "Cu", "Cu", "Sb", "Cu", "Cu", "Cu", "Cu", "Cu", "Cu", "Cu", "Cu", "Cu", "Cu", "Cu", "Cu", "Cu", "Sb", "Sb", "Sb", "Sb", "Sb", "Sb", "Sb", "Sb", "Cu", "Cu", "Cu", "Cu", "Cu", "Cu", "Cu", "Cu", "Cu", "Cu", "Cu", "Cu"], "cartesian_positions_angstrom": [[-3.348, 5.533, -16.319], [-0.571, 2.795, -16.148], [-6.39, 2.744, -16.412], [-6.457, 5.445, -16.45], [-9.45, 5.586, -16.038], [-3.339, 2.822, -16.168], [-9.566, 2.839, -15.944], [-0.516, 5.6, -15.865], [-2.016, 1.61, -14.206], [-6.227, 1.888, -13.913], [-4.032, 0.065, -13.856], [-8.786, 0.62, -13.488], [-11.665, 4.236, -12.22], [-1.96, 2.605, -12.112], [-9.668, 2.579, -11.791], [-3.84, 4.102, -11.718], [-7.962, 4.266, -11.68], [-5.941, 2.991, -11.634], [-1.911, 1.407, -9.965], [-11.745, 5.494, -9.892], [-3.884, 5.587, -9.835], [-5.899, 1.397, -9.812], [-9.828, 1.384, -9.732], [-7.878, 5.572, -9.7], [-1.95, 2.755, -7.936], [-0.019, 4.175, -7.876], [-5.857, 2.772, -7.84], [-3.898, 4.173, -7.876], [-9.825, 2.799, -7.815], [-7.829, 4.14, -7.792], [-0.016, 0.002, -5.895], [-7.839, 0.012, -5.864], [-3.904, -0.008, -5.893], [-1.962, 1.407, -5.919], [-9.811, 1.384, -5.875], [-5.862, 1.381, -5.88], [-9.802, 2.772, -3.921], [-5.881, 2.772, -3.921], [-1.96, 2.772, -3.921], [0.0, 4.158, -3.921], [-7.841, 4.158, -3.921], [-3.921, 4.158, -3.921], [-7.841, 0.0, -1.96], [-3.921, 0.0, -1.96], [0.0, 0.0, -1.96], [-9.802, 1.386, -1.96], [-5.881, 1.386, -1.96], [-1.96, 1.386, -1.96], [-5.881, 2.772, 0.0], [-1.96, 2.772, 0.0], [-9.802, 2.772, 0.0], [-7.841, 4.158, 0.0], [-3.921, 4.158, 0.0], [0.0, 4.158, 0.0], [-3.921, 0.0, 1.96], [0.0, 0.0, 1.96], [-7.841, 0.0, 1.96], [-5.881, 1.386, 1.96], [-1.96, 1.386, 1.96], [-9.802, 1.386, 1.96], [-1.96, 2.772, 3.921], [-9.802, 2.772, 3.921], [-5.881, 2.772, 3.921], [-3.921, 4.158, 3.921], [0.0, 4.158, 3.921], [-7.841, 4.158, 3.921], [-0.009, -0.008, 5.89], [-7.846, 0.004, 5.884], [-3.919, -0.007, 5.89], [-1.963, 1.389, 5.908], [-9.81, 1.384, 5.877], [-5.878, 1.384, 5.876], [-7.846, 4.155, 7.839], [-3.916, 4.159, 7.86], [-0.014, 4.158, 7.861], [-5.895, 2.769, 7.838], [-9.799, 2.768, 7.839], [-1.967, 2.769, 7.902], [-5.912, 1.347, 9.763], [-9.786, 1.347, 9.765], [-3.913, 5.59, 9.8], [-0.024, 5.59, 9.799], [-7.85, 5.433, 9.876], [-1.967, 1.485, 9.956], [-9.863, 2.651, 11.768], [-5.836, 2.653, 11.764], [-11.564, 4.354, 11.828], [-4.135, 4.356, 11.831], [-7.849, 3.991, 11.899], [-1.967, 2.865, 12.409], [-10.353, 0.677, 13.438], [-5.354, 0.677, 13.438], [-7.854, 0.075, 13.58], [-1.976, 0.778, 15.73], [-11.008, 3.577, 15.794], [-4.704, 3.578, 15.786], [-4.802, 0.828, 15.957], [-10.903, 0.827, 15.956], [-7.861, 0.853, 16.027], [-1.977, 3.566, 16.088], [-3.377, 5.003, 17.659], [-0.586, 2.133, 17.65], [-9.466, 4.932, 17.55], [-6.241, 2.242, 17.541], [-3.37, 2.143, 17.655], [-0.58, 5.011, 17.656], [-9.48, 2.236, 17.552], [-6.255, 4.929, 17.54], [-1.977, 0.8, 19.3], [-10.89, 3.575, 19.146], [-7.859, 0.809, 18.998], [-4.844, 3.577, 19.153], [-4.899, 0.805, 19.401], [-1.975, 3.571, 19.526], [-10.825, 0.804, 19.417], [-7.855, 3.579, 19.232], [-2.051, 0.773, 21.942], [-10.644, 3.575, 21.746], [-7.826, 0.824, 21.706], [-5.019, 3.588, 21.774], [-5.092, 0.792, 21.999], [-2.112, 3.559, 22.2], [-10.596, 0.795, 22.018], [-7.797, 3.59, 21.873], [-3.731, 5.014, 23.658], [-0.339, 2.161, 23.462], [-9.162, 4.922, 23.562], [-6.465, 2.248, 23.639], [-3.756, 2.126, 23.614], [-0.333, 4.953, 23.519], [-9.145, 2.261, 23.582], [-6.462, 4.953, 23.668]]}, "structure_relaxed_in_r2scan": {"lattice_angstrom": [[0.0, 5.545, 0.0], [-11.762, 0.0, 0.0], [4.437, -2.032, 41.388]], "species": ["Cu", "Cu", "Cu", "Sb", "Cu", "Sb", "Sb", "Sb", "Cu", "Sb", "Sb", "Sb", "Sb", "Si", "Si", "Ge", "Ge", "Si", "Ge", "Si", "Si", "Ge", "Ge", "Si", "Si", "Ge", "Si", "Ge", "Si", "Ge", "Si", "Si", "Si", "Ge", "Ge", "Ge", "Si", "Si", "Si", "Ge", "Ge", "Ge", "Si", "Si", "Si", "Ge", "Ge", "Ge", "Si", "Si", "Si", "Ge", "Ge", "Ge", "Si", "Si", "Si", "Ge", "Ge", "Ge", "Si", "Si", "Si", "Ge", "Ge", "Ge", "Si", "Si", "Si", "Ge", "Ge", "Ge", "Ge", "Ge", "Ge", "Si", "Si", "Si", "Ge", "Ge", "Si", "Si", "Si", "Ge", "Si", "Si", "Ge", "Ge", "Ge", "Sb", "Sb", "Sb", "Cu", "Sb", "Sb", "Sb", "Cu", "Cu", "Sb", "Cu", "Cu", "Cu", "Cu", "Cu", "Cu", "Cu", "Cu", "Cu", "Cu", "Cu", "Cu", "Cu", "Sb", "Sb", "Sb", "Sb", "Sb", "Sb", "Sb", "Sb", "Cu", "Cu", "Cu", "Cu", "Cu", "Cu", "Cu", "Cu", "Cu", "Cu", "Cu", "Cu"], "cartesian_positions_angstrom": [[-3.282, 5.612, -16.306], [-0.577, 2.808, -16.143], [-6.378, 2.798, -16.428], [-6.446, 5.496, -16.482], [-9.422, 5.615, -16.086], [-3.337, 2.9, -16.103], [-9.56, 2.87, -15.936], [-0.524, 5.624, -15.847], [-2.062, 1.565, -14.195], [-6.248, 1.919, -13.922], [-4.086, 0.033, -13.862], [-8.793, 0.609, -13.477], [-11.674, 4.207, -12.216], [-1.973, 2.578, -12.101], [-9.651, 2.57, -11.781], [-3.842, 4.088, -11.701], [-7.954, 4.269, -11.662], [-5.936, 2.974, -11.623], [-1.91, 1.395, -9.957], [-11.74, 5.47, -9.873], [-3.883, 5.58, -9.823], [-5.905, 1.387, -9.802], [-9.828, 1.374, -9.728], [-7.882, 5.562, -9.678], [-1.948, 2.75, -7.924], [-0.017, 4.164, -7.86], [-5.859, 2.765, -7.832], [-3.902, 4.163, -7.87], [-9.822, 2.788, -7.809], [-7.83, 4.13, -7.783], [-0.015, -0.0, -5.891], [-7.836, 0.007, -5.861], [-3.904, -0.012, -5.889], [-1.963, 1.4, -5.914], [-9.811, 1.379, -5.873], [-5.862, 1.378, -5.876], [-9.802, 2.772, -3.921], [-5.881, 2.772, -3.921], [-1.96, 2.772, -3.921], [0.0, 4.158, -3.921], [-7.841, 4.158, -3.921], [-3.921, 4.158, -3.921], [-7.841, 0.0, -1.96], [-3.921, 0.0, -1.96], [0.0, 0.0, -1.96], [-9.802, 1.386, -1.96], [-5.881, 1.386, -1.96], [-1.96, 1.386, -1.96], [-5.881, 2.772, 0.0], [-1.96, 2.772, 0.0], [-9.802, 2.772, 0.0], [-7.841, 4.158, 0.0], [-3.921, 4.158, 0.0], [0.0, 4.158, 0.0], [-3.921, 0.0, 1.96], [0.0, 0.0, 1.96], [-7.841, 0.0, 1.96], [-5.881, 1.386, 1.96], [-1.96, 1.386, 1.96], [-9.802, 1.386, 1.96], [-1.96, 2.772, 3.921], [-9.802, 2.772, 3.921], [-5.881, 2.772, 3.921], [-3.921, 4.158, 3.921], [0.0, 4.158, 3.921], [-7.841, 4.158, 3.921], [-0.005, -0.003, 5.884], [-7.843, 0.011, 5.88], [-3.92, -0.003, 5.885], [-1.962, 1.388, 5.904], [-9.81, 1.387, 5.874], [-5.876, 1.387, 5.874], [-7.845, 4.157, 7.828], [-3.914, 4.16, 7.851], [-0.014, 4.159, 7.85], [-5.893, 2.777, 7.828], [-9.796, 2.778, 7.826], [-1.964, 2.772, 7.888], [-5.916, 1.356, 9.751], [-9.777, 1.357, 9.749], [-3.923, 5.588, 9.786], [-0.009, 5.589, 9.784], [-7.846, 5.441, 9.851], [-1.966, 1.478, 9.927], [-9.855, 2.652, 11.763], [-5.839, 2.648, 11.768], [-11.561, 4.346, 11.81], [-4.135, 4.344, 11.813], [-7.846, 4.021, 11.879], [-1.966, 2.862, 12.365], [-10.355, 0.644, 13.439], [-5.342, 0.637, 13.449], [-7.85, 0.081, 13.597], [-1.971, 0.769, 15.734], [-11.028, 3.586, 15.858], [-4.688, 3.576, 15.854], [-4.783, 0.835, 15.987], [-10.908, 0.838, 15.974], [-7.858, 0.853, 16.052], [-1.967, 3.569, 16.155], [-3.355, 5.021, 17.686], [-0.606, 2.123, 17.682], [-9.483, 4.941, 17.554], [-6.23, 2.235, 17.559], [-3.335, 2.129, 17.68], [-0.59, 5.04, 17.687], [-9.486, 2.23, 17.562], [-6.233, 4.935, 17.543], [-1.98, 0.805, 19.339], [-10.893, 3.574, 19.123], [-7.862, 0.81, 18.978], [-4.823, 3.571, 19.129], [-4.905, 0.8, 19.4], [-1.977, 3.589, 19.54], [-10.81, 0.804, 19.422], [-7.847, 3.587, 19.237], [-2.038, 0.778, 21.98], [-10.638, 3.575, 21.719], [-7.828, 0.827, 21.67], [-5.005, 3.578, 21.747], [-5.122, 0.776, 21.971], [-2.144, 3.558, 22.192], [-10.579, 0.793, 21.994], [-7.81, 3.593, 21.856], [-3.748, 5.019, 23.621], [-0.291, 2.173, 23.435], [-9.16, 4.931, 23.512], [-6.475, 2.224, 23.599], [-3.778, 2.109, 23.571], [-0.295, 4.955, 23.496], [-9.153, 2.231, 23.544], [-6.471, 4.926, 23.616]]}}, {"contact_face": "(110)", "contact_strains_percent": [-2.1, -2.8], "area_angstrom2": 65.2, "formula": "Cu39Ge39Sb20Si39", "electron_barrier_eV": 0.84, "hole_barrier_eV": 0.19, "interface_energy_J_per_m2": 0.8, "k_mesh": [6, 2, 1], "largest_force_eV_per_angstrom": 0.097, "relaxation_settled": true, "thickest_mixed_layer_angstrom": 0.0, "contact_atoms": 59, "contact_atoms_over_3.6_angstrom_from_the_semiconductors": 41, "structure_from_the_learned_potential": {"lattice_angstrom": [[0.0, 5.545, 0.0], [-11.762, 0.0, 0.0], [1.94, -2.732, 40.584]], "species": ["Cu", "Cu", "Cu", "Cu", "Cu", "Sb", "Cu", "Cu", "Sb", "Sb", "Cu", "Sb", "Cu", "Cu", "Si", "Ge", "Si", "Ge", "Ge", "Si", "Ge", "Si", "Ge", "Ge", "Si", "Si", "Si", "Si", "Ge", "Si", "Ge", "Ge", "Si", "Si", "Si", "Ge", "Ge", "Ge", "Si", "Si", "Si", "Ge", "Ge", "Ge", "Si", "Si", "Si", "Ge", "Ge", "Ge", "Si", "Si", "Si", "Ge", "Ge", "Ge", "Si", "Si", "Si", "Ge", "Ge", "Ge", "Si", "Si", "Si", "Ge", "Ge", "Ge", "Si", "Si", "Si", "Ge", "Ge", "Ge", "Ge", "Ge", "Ge", "Si", "Si", "Si", "Si", "Si", "Ge", "Si", "Ge", "Ge", "Ge", "Ge", "Si", "Si", "Ge", "Si", "Cu", "Sb", "Cu", "Cu", "Sb", "Sb", "Cu", "Cu", "Sb", "Cu", "Cu", "Cu", "Cu", "Sb", "Sb", "Sb", "Sb", "Cu", "Cu", "Cu", "Cu", "Cu", "Cu", "Cu", "Cu", "Sb", "Sb", "Sb", "Sb", "Cu", "Cu", "Cu", "Cu", "Cu", "Cu", "Cu", "Cu", "Sb", "Sb", "Sb", "Sb", "Cu", "Cu", "Cu", "Cu"], "cartesian_positions_angstrom": [[-10.222, 0.633, -15.864], [-10.33, 3.49, -15.854], [-4.153, 3.369, -15.97], [-4.24, 0.772, -15.872], [-1.447, 3.463, -15.697], [-6.096, 4.749, -14.898], [-5.93, 2.236, -14.459], [-8.733, 4.792, -14.26], [-0.183, 5.163, -14.221], [-8.934, 2.076, -14.154], [-3.0, 4.667, -14.145], [-2.362, 1.758, -14.039], [-4.615, 0.658, -13.168], [-7.091, 0.682, -12.992], [-5.873, 2.614, -11.921], [-4.005, 4.217, -11.832], [-9.703, 2.828, -11.773], [-11.741, 4.088, -11.769], [-7.755, 4.233, -11.774], [-2.035, 2.846, -11.697], [-9.759, 1.371, -9.844], [-11.748, 5.56, -9.864], [-1.991, 1.347, -9.821], [-5.87, 1.431, -9.8], [-3.968, 5.528, -9.815], [-7.787, 5.549, -9.784], [-9.797, 2.767, -7.873], [-1.959, 2.761, -7.865], [-11.757, 4.16, -7.884], [-5.875, 2.785, -7.829], [-3.914, 4.159, -7.839], [-7.836, 4.16, -7.825], [0.002, -0.01, -5.9], [-7.846, 0.004, -5.874], [-3.912, 0.001, -5.88], [-1.95, 1.388, -5.887], [-9.805, 1.39, -5.893], [-5.876, 1.383, -5.88], [-9.802, 2.772, -3.921], [-5.881, 2.772, -3.921], [-1.96, 2.772, -3.921], [0.0, 4.158, -3.921], [-7.841, 4.158, -3.921], [-3.921, 4.158, -3.921], [-7.841, 0.0, -1.96], [-3.921, 0.0, -1.96], [0.0, 0.0, -1.96], [-9.802, 1.386, -1.96], [-5.881, 1.386, -1.96], [-1.96, 1.386, -1.96], [-5.881, 2.772, 0.0], [-1.96, 2.772, 0.0], [-9.802, 2.772, 0.0], [-7.841, 4.158, 0.0], [-3.921, 4.158, 0.0], [0.0, 4.158, 0.0], [-3.921, 0.0, 1.96], [0.0, 0.0, 1.96], [-7.841, 0.0, 1.96], [-5.881, 1.386, 1.96], [-1.96, 1.386, 1.96], [-9.802, 1.386, 1.96], [-1.96, 2.772, 3.921], [-9.802, 2.772, 3.921], [-5.881, 2.772, 3.921], [-3.921, 4.158, 3.921], [0.0, 4.158, 3.921], [-7.841, 4.158, 3.921], [0.0, 0.004, 5.878], [-7.842, -0.008, 5.889], [-3.93, -0.002, 5.885], [-1.964, 1.383, 5.877], [-9.796, 1.39, 5.895], [-5.887, 1.388, 5.895], [-11.766, 4.159, 7.837], [-3.933, 4.148, 7.842], [-7.834, 4.16, 7.864], [-1.972, 2.771, 7.833], [-9.806, 2.774, 7.872], [-5.879, 2.755, 7.88], [-0.04, 5.57, 9.781], [-7.82, 5.604, 9.795], [-2.016, 1.354, 9.77], [-3.931, 5.478, 9.841], [-9.811, 1.386, 9.854], [-5.834, 1.387, 9.872], [-0.105, 4.04, 11.61], [-7.776, 4.155, 11.679], [-9.786, 2.85, 11.785], [-2.018, 2.595, 11.811], [-3.856, 4.193, 11.884], [-5.865, 2.722, 11.894], [-2.665, 0.652, 13.041], [-6.917, 4.981, 14.104], [-6.806, 2.139, 14.047], [-1.046, 2.144, 14.114], [-0.612, 4.878, 14.15], [-10.13, 2.072, 14.239], [-4.22, 4.806, 14.308], [-9.856, 4.902, 14.572], [-4.248, 2.088, 14.552], [-8.294, 3.434, 15.74], [-2.388, 3.562, 15.732], [-8.311, 0.85, 15.762], [-2.384, 0.641, 15.75], [-6.548, 2.124, 17.228], [-0.686, 2.105, 17.171], [-4.194, 4.884, 17.2], [-10.005, 4.893, 17.309], [-6.803, 4.898, 17.271], [-3.946, 2.104, 17.251], [-0.834, 4.877, 17.296], [-9.858, 2.128, 17.366], [-2.41, 0.737, 18.692], [-8.293, 0.73, 18.766], [-2.417, 3.492, 18.688], [-8.288, 3.502, 18.768], [-0.66, 4.896, 20.15], [-6.549, 4.881, 20.235], [-10.058, 2.107, 20.222], [-4.168, 2.12, 20.172], [-0.888, 2.118, 20.179], [-6.74, 2.094, 20.188], [-9.83, 4.879, 20.28], [-3.983, 4.913, 20.097], [-2.467, 3.573, 21.576], [-8.248, 3.429, 21.668], [-2.44, 0.712, 21.635], [-8.277, 0.742, 21.698], [-0.713, 2.208, 23.051], [-6.544, 2.087, 23.254], [-9.95, 4.804, 23.145], [-4.135, 4.897, 23.208], [-0.804, 4.9, 23.005], [-6.768, 4.868, 23.164], [-9.856, 2.09, 23.147], [-3.915, 2.153, 23.06]]}, "structure_relaxed_in_r2scan": {"lattice_angstrom": [[0.0, 5.545, 0.0], [-11.762, 0.0, 0.0], [1.935, -2.748, 40.433]], "species": ["Cu", "Cu", "Cu", "Cu", "Cu", "Sb", "Cu", "Cu", "Sb", "Sb", "Cu", "Sb", "Cu", "Cu", "Si", "Ge", "Si", "Ge", "Ge", "Si", "Ge", "Si", "Ge", "Ge", "Si", "Si", "Si", "Si", "Ge", "Si", "Ge", "Ge", "Si", "Si", "Si", "Ge", "Ge", "Ge", "Si", "Si", "Si", "Ge", "Ge", "Ge", "Si", "Si", "Si", "Ge", "Ge", "Ge", "Si", "Si", "Si", "Ge", "Ge", "Ge", "Si", "Si", "Si", "Ge", "Ge", "Ge", "Si", "Si", "Si", "Ge", "Ge", "Ge", "Si", "Si", "Si", "Ge", "Ge", "Ge", "Ge", "Ge", "Ge", "Si", "Si", "Si", "Si", "Si", "Ge", "Si", "Ge", "Ge", "Ge", "Ge", "Si", "Si", "Ge", "Si", "Cu", "Sb", "Cu", "Cu", "Sb", "Sb", "Cu", "Cu", "Sb", "Cu", "Cu", "Cu", "Cu", "Sb", "Sb", "Sb", "Sb", "Cu", "Cu", "Cu", "Cu", "Cu", "Cu", "Cu", "Cu", "Sb", "Sb", "Sb", "Sb", "Cu", "Cu", "Cu", "Cu", "Cu", "Cu", "Cu", "Cu", "Sb", "Sb", "Sb", "Sb", "Cu", "Cu", "Cu", "Cu"], "cartesian_positions_angstrom": [[-10.243, 0.681, -15.847], [-10.322, 3.465, -15.842], [-4.178, 3.386, -15.956], [-4.256, 0.788, -15.83], [-1.461, 3.444, -15.684], [-6.126, 4.761, -14.919], [-5.916, 2.271, -14.399], [-8.709, 4.779, -14.317], [-0.165, 5.135, -14.22], [-8.95, 2.068, -14.124], [-3.029, 4.667, -14.165], [-2.324, 1.716, -14.048], [-4.608, 0.655, -13.16], [-7.088, 0.682, -12.995], [-5.876, 2.623, -11.921], [-4.006, 4.211, -11.841], [-9.716, 2.837, -11.747], [-11.756, 4.094, -11.752], [-7.753, 4.231, -11.773], [-2.037, 2.832, -11.695], [-9.766, 1.368, -9.834], [-11.753, 5.564, -9.846], [-1.993, 1.344, -9.814], [-5.868, 1.423, -9.806], [-3.957, 5.509, -9.806], [-7.793, 5.546, -9.77], [-9.798, 2.766, -7.866], [-1.96, 2.763, -7.861], [-11.759, 4.155, -7.88], [-5.872, 2.777, -7.832], [-3.917, 4.157, -7.83], [-7.838, 4.153, -7.823], [0.002, -0.009, -5.898], [-7.844, 0.002, -5.874], [-3.912, 0.002, -5.878], [-1.952, 1.389, -5.886], [-9.806, 1.387, -5.891], [-5.878, 1.382, -5.879], [-9.802, 2.772, -3.921], [-5.881, 2.772, -3.921], [-1.96, 2.772, -3.921], [0.0, 4.158, -3.921], [-7.841, 4.158, -3.921], [-3.921, 4.158, -3.921], [-7.841, 0.0, -1.96], [-3.921, 0.0, -1.96], [0.0, 0.0, -1.96], [-9.802, 1.386, -1.96], [-5.881, 1.386, -1.96], [-1.96, 1.386, -1.96], [-5.881, 2.772, 0.0], [-1.96, 2.772, 0.0], [-9.802, 2.772, 0.0], [-7.841, 4.158, 0.0], [-3.921, 4.158, 0.0], [0.0, 4.158, 0.0], [-3.921, 0.0, 1.96], [0.0, 0.0, 1.96], [-7.841, 0.0, 1.96], [-5.881, 1.386, 1.96], [-1.96, 1.386, 1.96], [-9.802, 1.386, 1.96], [-1.96, 2.772, 3.921], [-9.802, 2.772, 3.921], [-5.881, 2.772, 3.921], [-3.921, 4.158, 3.921], [0.0, 4.158, 3.921], [-7.841, 4.158, 3.921], [0.007, -0.004, 5.886], [-7.837, -0.011, 5.895], [-3.925, -0.003, 5.887], [-1.957, 1.381, 5.879], [-9.794, 1.388, 5.899], [-5.885, 1.388, 5.899], [-11.757, 4.15, 7.85], [-3.925, 4.144, 7.841], [-7.83, 4.154, 7.876], [-1.965, 2.766, 7.836], [-9.795, 2.766, 7.884], [-5.87, 2.753, 7.888], [-0.028, 5.572, 9.796], [-7.802, 5.589, 9.817], [-2.001, 1.368, 9.781], [-3.909, 5.464, 9.832], [-9.795, 1.384, 9.871], [-5.814, 1.375, 9.884], [-0.094, 4.038, 11.632], [-7.756, 4.141, 11.723], [-9.772, 2.84, 11.81], [-2.004, 2.591, 11.846], [-3.831, 4.213, 11.908], [-5.816, 2.733, 11.89], [-2.652, 0.652, 13.07], [-6.923, 5.012, 14.148], [-6.804, 2.159, 14.084], [-1.088, 2.159, 14.164], [-0.584, 4.89, 14.195], [-10.148, 2.079, 14.284], [-4.231, 4.818, 14.32], [-9.848, 4.943, 14.636], [-4.279, 2.105, 14.55], [-8.308, 3.449, 15.771], [-2.413, 3.588, 15.73], [-8.318, 0.866, 15.808], [-2.4, 0.623, 15.76], [-6.565, 2.129, 17.229], [-0.715, 2.118, 17.109], [-4.204, 4.896, 17.184], [-10.012, 4.891, 17.325], [-6.804, 4.905, 17.272], [-3.971, 2.118, 17.246], [-0.829, 4.88, 17.322], [-9.884, 2.135, 17.344], [-2.416, 0.754, 18.633], [-8.308, 0.723, 18.738], [-2.429, 3.483, 18.647], [-8.294, 3.52, 18.75], [-0.68, 4.902, 20.105], [-6.53, 4.891, 20.201], [-10.072, 2.108, 20.163], [-4.171, 2.119, 20.148], [-0.913, 2.115, 20.146], [-6.752, 2.099, 20.117], [-9.841, 4.886, 20.239], [-3.965, 4.922, 20.037], [-2.462, 3.59, 21.534], [-8.264, 3.43, 21.596], [-2.434, 0.685, 21.608], [-8.289, 0.763, 21.634], [-0.723, 2.193, 22.976], [-6.567, 2.103, 23.181], [-9.954, 4.812, 23.034], [-4.145, 4.885, 23.154], [-0.799, 4.857, 22.948], [-6.766, 4.873, 23.023], [-9.87, 2.117, 23.097], [-3.941, 2.149, 22.898]]}}], "run_times": ["structure search with the learned potential PET-MAD, 2 runs (132 to 137 atoms): 516 to 726 s each on 16 vCPUs (AMD EPYC, Intel Xeon).", "r²SCAN relaxation in our DFT code, 2 runs (132 to 137 atoms): 151 to 330 s each on 16 vCPUs (Intel Xeon).", "r²SCAN single point in our DFT code (132 atoms): 1,599 s on 16 vCPUs (Intel Xeon).", "r²SCAN single point in our DFT code (137 atoms): 456 s on 16 vCPUs (Intel Xeon)."]}